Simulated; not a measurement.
{"series": "Ti in place of Ir at the grain boundaries of IrAl (CsCl type)", "what_changes": "the boundary", "about": "These values are gathered from the members' own records, and the series may have further members that aren't given here. A pair of members is compared in the methods that have both. The methods disagree on it if two put it in opposite orders, each by more than any stated margin, and it's otherwise too close to tell if one is within that margin. Signs are counted likewise. A percentage is null where the mean size is within the margin. Agreement between methods doesn't show that they're right.", "quantities": [{"quantity": "segregation energy, in eV: the guest's lowest form at the boundary less its lowest in the bulk, so negative where it's bound", "methods_and_checks": ["r²SCAN relaxations, from a learned potential's search, with the other methods as single points on those structures, scaled to their own lattices. They're at 0 K, with one guest in a small periodic cell. A guest is kept to its named sort of site, in the bulk too, though it may prefer another. In our tests on 6 cases in conducting compounds, twice the area moved the lowest segregation energy by 0.03 eV on average (3% of the mean size, and at most 0.05 eV), and the change in the work of separation by 0.02 eV on average (2% of the mean size, and at most 0.03 eV). Harder searches on other potentials found a form over 0.05 eV lower, in the bulk or at the boundary, in 1 of 20 random cases, and on the faces in 1 of 20. The wider cells were of NiAl, RuAl and TiN, the searches were in those, ZrN and TaN, and neither had a silicide or an antisite. Too few measurements could be compared to pass or fail our segregation energies in conducting compounds. Against the only one, a loosely measured free energy in NiAl, r²SCAN bound the guest too strongly, by 438% of the measured size."], "members": [{"member": "Σ3 (112)[1-10] symmetric tilt boundary", "r²SCAN": -0.5, "PBEsol": -0.52, "RPBE": -0.5}, {"member": "Σ5 (310)[001] symmetric tilt boundary", "r²SCAN": -1.32, "PBEsol": -1.42, "RPBE": -1.33}, {"member": "Σ3 (111)[1-10] symmetric tilt boundary", "r²SCAN": -0.95, "PBEsol": -1.09, "RPBE": -1.03}], "agreement": {"margin": 0.05, "all methods": {"on_each_member's_sign": {"agree": 3, "disagree": 0}, "on_each_pair's_order": {"agree": 3, "disagree": 0}}, "PBEsol against r²SCAN": {"on_each_member's_sign": {"agree": 3, "disagree": 0}, "on_each_pair's_order": {"agree": 3, "disagree": 0}, "mean_difference": -0.0867, "mean_absolute_difference_as_percent_of_the_mean_size": 9.4, "mean_absolute_difference_in_changes_between_members_as_percent_of_their_mean_size": 14.6}, "RPBE against r²SCAN": {"on_each_member's_sign": {"agree": 3, "disagree": 0}, "on_each_pair's_order": {"agree": 3, "disagree": 0}, "mean_difference": -0.03, "mean_absolute_difference_as_percent_of_the_mean_size": 3.2, "mean_absolute_difference_in_changes_between_members_as_percent_of_their_mean_size": 9.8}}}, {"quantity": "change in the ideal work of separation, in eV for each guest, when the boundary is parted into two free faces, with the guest in its lowest form on or just under either face", "methods_and_checks": ["r²SCAN relaxations, from a learned potential's search, with the other methods as single points on those structures, scaled to their own lattices. They're at 0 K, with one guest in a small periodic cell. A guest is kept to its named sort of site, in the bulk too, though it may prefer another. In our tests on 6 cases in conducting compounds, twice the area moved the lowest segregation energy by 0.03 eV on average (3% of the mean size, and at most 0.05 eV), and the change in the work of separation by 0.02 eV on average (2% of the mean size, and at most 0.03 eV). Harder searches on other potentials found a form over 0.05 eV lower, in the bulk or at the boundary, in 1 of 20 random cases, and on the faces in 1 of 20. The wider cells were of NiAl, RuAl and TiN, the searches were in those, ZrN and TaN, and neither had a silicide or an antisite. Too few measurements could be compared to pass or fail our changes to cohesion in conducting compounds. r²SCAN had the right sign for 0 of 2 guests that mechanical tests find to strengthen NiAl's boundaries, or for 2 of 2 with the guest left where the cut finds it. No other compound was checked."], "members": [{"member": "Σ3 (112)[1-10] symmetric tilt boundary", "r²SCAN": -1.63, "PBEsol": -1.8, "RPBE": -1.46}, {"member": "Σ5 (310)[001] symmetric tilt boundary", "r²SCAN": -0.73, "PBEsol": -0.79, "RPBE": -0.59}, {"member": "Σ3 (111)[1-10] symmetric tilt boundary", "note": "So its faces are metastable, and the value of a guest that disturbs them is unsure by up to about 0.3 eV.", "r²SCAN": -2.03, "PBEsol": -2.16, "RPBE": -1.78}], "agreement": {"margin": 0.05, "all methods": {"on_each_member's_sign": {"agree": 3, "disagree": 0}, "on_each_pair's_order": {"agree": 3, "disagree": 0}}, "PBEsol against r²SCAN": {"on_each_member's_sign": {"agree": 3, "disagree": 0}, "on_each_pair's_order": {"agree": 3, "disagree": 0}, "mean_difference": -0.12, "mean_absolute_difference_as_percent_of_the_mean_size": 8.2, "mean_absolute_difference_in_changes_between_members_as_percent_of_their_mean_size": 8.5}, "RPBE against r²SCAN": {"on_each_member's_sign": {"agree": 3, "disagree": 0}, "on_each_pair's_order": {"agree": 3, "disagree": 0}, "mean_difference": 0.187, "mean_absolute_difference_as_percent_of_the_mean_size": 12.8, "mean_absolute_difference_in_changes_between_members_as_percent_of_their_mean_size": 8.5}}}]}